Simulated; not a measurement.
{"formula": "LiZr2(PO4)3", "space_group": "R-3c", "property": "refractive index and optical absorption", "method": {"name": "r²SCAN by independent particles, moved to HSE06's gap, without excitons, local fields, phonons or spin–orbit coupling", "program": "dft", "known_error": "In our tests on 54 crystals with direct gaps over 1.2 eV, it missed the refractive index measured below the gap by 3% on average, while Abbe numbers were about a quarter too high, and absorption near the edge was often only half the measured."}, "notes": ["The onsets share the error of HSE06's gap. In our tests on 19 crystals other than halides to which it gave over 6 eV, HSE06 missed the measured gap, mostly an edge of absorption, by 0.65 eV on average, and was usually too narrow.", "The remaining notes are on the crystal's structure and ground state.", "A real form can lie above another if it is made at high pressure or temperature. DFT can also misrank two forms, as r²SCAN puts rutile above anatase, and hcp Co above bcc.", "The gap in r²SCAN is typically 20 to 30% too narrow, by our tests."], "structure": {"cell": {"a": 8.852, "c": 21.896}, "sites": [["Li", "6b", 0, 0, 0], ["Zr", "12c", 0, 0, 0.1424], ["P", "18e", 0.2941, 0, 0.25], ["O", "36f", 0.0018, 0.1949, 0.307], ["O", "36f", 0.0205, 0.1906, 0.92]], "relaxed_in": "r²SCAN", "starting_structure": "a calculated one from the Materials Project"}, "values": {"refractive_index_at_long_wavelengths": 1.66, "electronic_permittivity": 2.77, "refractive_index_at_589_nm": 1.68, "refractive_index_at_589_nm_by_polarisation": {"across c": 1.68, "along c": 1.69}, "birefringence_at_long_wavelengths": 0.01, "birefringence_at_589_nm": 0.01, "abbe_number": 50, "onset_of_direct_absorption_at_1_per_μm_eV": 6.53, "onset_above_band_gap_eV": 0.39, "onset_of_direct_absorption_at_10_per_μm_eV": 6.67, "direct_absorption_at_589_nm_per_μm": 0, "efficiency_of_an_ideal_solar_cell_0.5_μm_thick_by_direct_absorption_percent": 0.0}, "ground_state": {"method": "r²SCAN", "program": "dft", "energy_above_hull_meV_per_atom": 18, "magnetic_order": "none"}, "notes_on_the_results": {"notes": ["Every transition is moved up by 1.22 eV, which makes the least direct gap 6.15 eV, as in HSE06. That is also its band gap.", "The transition across r²SCAN's least direct gap, at Γ, is forbidden or nearly so: its Kane energy 2|p|²/m is under 0.01 eV. The first transition at that point whose mean Kane energy is 1 eV or more lies 0.51 eV higher.", "Direct absorption that is under 1 per μm, but can still matter in a thick piece, begins at the least direct gap of 6.15 eV.", "The polarisations' onsets lie close together: their spread, from where one reaches 1 per μm to where all do, is 0.08 eV.", "Up to 13 eV, the mean ε₂, smoothed by 0.1 eV, has peaks of 4.1 at 7.4 eV, 1.8 at 8.8 eV and 3.1 at 12.5 eV.", "The remaining notes are on the crystal's structure and ground state.", "The crystal lies 18 meV per atom above another structure of this formula, a measured one (COD 1520927) in space group P2_1/c."]}, "run_times": {"this_property": ["HSE06 single point with band energies (36 atoms, 16 k-points, bands at 2 k-points): 32 s on 16 vCPUs (AMD EPYC).", "r²SCAN single point with independent-particle optics (36 atoms, 50 k-points, 241 bands, k·p interpolation between the k-points): 1.8 min on 4 vCPUs (AMD EPYC).", "r²SCAN single point with independent-particle optics (36 atoms, 50 k-points, 1 k-point for the optics, 88 empty bands): 36 s on 4 vCPUs (AMD EPYC).", "Together these used 18 vCPU-minutes."]}}